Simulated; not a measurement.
{"series": "A surface atom desorbs with its end groups (the surface: Si(100)-(2×1), with one Cl on each dimer atom; the site: 1; the atom's end groups: Cl₂; the atom's bonds to the solid: 2; the earlier steps: 1 × Cl₂; what leaves with it: Cl₂)", "what_changes": "the reacting element", "about": "These values are gathered from the members' own records, and the series may have further members that aren't given here. A pair of members is compared in the methods that have both. The methods disagree on it if two put it in opposite orders, each by more than any stated margin, and it's otherwise too close to tell if one is within that margin. Signs are counted likewise. A percentage is null where the mean size is within the margin. Agreement between methods doesn't show that they're right.", "quantities": [{"quantity": "the reaction energy, in eV", "methods_and_checks": ["Plane-wave PAW DFT on slabs in VASP 6.6.1, with no zero-point terms. A learned potential proposed the structures, r²SCAN+rVV10 converged them, and any other method is a single point on those. Against seven measured activation energies of eliminations from silanes, halodisilanes and germanes in the gas, r²SCAN+rVV10 with zero-point terms was off by 0.18 eV on average (8%), and missed our mark on the changes between like reactions (0.28 eV off, or about 100% of their mean size). On those molecules ωB97M-V (7%) and CCSD(T) (5%) met our marks. Taking SiF₂, SiCl₂, GeCl₂ or GeBr₂ out of a whole dimer on a perfect (100) terrace needed about twice the energy that their measured desorption temperatures imply (2.1 eV or 93% more, for an assumed prefactor of 10¹⁴ per second), which missed our mark, so a real face probably loses them by another route. These checks, and any counts of repeated searches, are from calculations in our DFT code, another code. The quickest 26 of 28 steps that were searched afresh in both codes had the same sort of outcome, though in one a search found only a part of the path. Their r²SCAN+rVV10 barriers and other energies differed by a mean 0.018 eV (under 2%), and by at most 0.05 eV but for two reaction energies (0.13 and 0.28 eV), whose searches probably found different products. The other 2 weren't compared. RPBE has no dispersion term, so can put a state that dispersion binds, as it does a large adsorbed molecule, far too high. The methods' agreement is therefore also counted without it."], "members": [{"member": "C", "note": "Its own record lists a doubt. Its layer is crowded, and the value includes that strain or its relief.", "r²SCAN+rVV10": 3.04, "HSE06-D3(BJ)": 3.14, "rev-vdW-DF2": 2.91, "RPBE": 1.31}, {"member": "Sn", "note": "Its own record lists a doubt. Its layer is crowded, and the value includes that strain or its relief.", "r²SCAN+rVV10": 0.96, "HSE06-D3(BJ)": 1.2, "rev-vdW-DF2": 0.57, "RPBE": -1.07}], "agreement": {"margin": 0.03, "all methods but RPBE": {"on_each_member's_sign": {"agree": 2, "disagree": 0}, "on_each_pair's_order": {"agree": 1, "disagree": 0}}, "all methods": {"on_each_member's_sign": {"agree": 1, "disagree": 1}, "on_each_pair's_order": {"agree": 1, "disagree": 0}}, "HSE06-D3(BJ) against r²SCAN+rVV10": {"on_each_member's_sign": {"agree": 2, "disagree": 0}, "on_each_pair's_order": {"agree": 1, "disagree": 0}, "mean_difference": 0.17, "mean_absolute_difference_as_percent_of_the_mean_size": 8.5, "mean_absolute_difference_in_changes_between_members_as_percent_of_their_mean_size": 6.7}, "rev-vdW-DF2 against r²SCAN+rVV10": {"on_each_member's_sign": {"agree": 2, "disagree": 0}, "on_each_pair's_order": {"agree": 1, "disagree": 0}, "mean_difference": -0.26, "mean_absolute_difference_as_percent_of_the_mean_size": 13.0, "mean_absolute_difference_in_changes_between_members_as_percent_of_their_mean_size": 12.5}, "RPBE against r²SCAN+rVV10": {"on_each_member's_sign": {"agree": 1, "disagree": 1}, "on_each_pair's_order": {"agree": 1, "disagree": 0}, "mean_difference": -1.88, "mean_absolute_difference_as_percent_of_the_mean_size": 94.0, "mean_absolute_difference_in_changes_between_members_as_percent_of_their_mean_size": 14.4}}}]}